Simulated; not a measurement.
{"formula": "Cs3EuF7", "space_group": "Cm", "property": "relaxed structure and formation energy", "method": {"name": "r²SCAN", "program": "dft", "known_error": "On oxides and halides in our tests, it missed measured formation enthalpies by 0.07 eV per atom and volumes by 1% on average. Its competing phases and elements may have used any of our builds. Put on one zero, their energies agreed within 0.13 meV per atom in nine of ten, but about one magnetic run in fifty ended in another state."}, "notes": ["A learned potential took the relaxation's first steps, and DFT finished it. No distortion of lower symmetry was looked for, except any that an order of spins or orbitals brings, so the crystal may be unstable against one.", "The hull is built from a list of measured and predicted phases of these elements, in the same method. Most of those were relaxed by a learned potential and then loosely by DFT, which in a few left the potential's cell as it was.", "A label such as Cs1 counts that element's sites, in the structure's order.", "The formation energy is relative to bcc Cs, distorted bcc Eu (antiferromagnetic in r²SCAN) and F₂ molecules.", "Our list of phases has no other structure of this formula, so none was compared.", "r²SCAN puts Eu's filled 4f levels too high, which narrows the gap of a compound of divalent Eu or closes it, and its volume can be 5% too small. It also binds trivalent Eu too weakly, by about 0.6 eV for each Eu atom beyond its usual error, in our test against measurement.", "Beside the open 4f shell of trivalent Ce, Eu or Yb, the gap in r²SCAN usually opens at the 4f levels, and was 4 to 8 times too narrow in our tests on five oxides.", "r²SCAN can choose the wrong magnetic order, or give one to a crystal that really has none."], "caution": "Some of these results are doubtful; see the notes after them.", "structure": {"cell": {"a": 9.455, "b": 8.89, "c": 7.676, "beta": 125.14}, "sites": [["Cs", "2a", 0, 0, 0], ["Cs", "4b", 0.0059, 0.2617, 0.4939], ["Eu", "2a", 0.5439, 0, 0.0235], ["F", "2a", 0.3725, 0, 0.1318], ["F", "2a", 0.6293, 0, 0.8056], ["F", "2a", 0.8391, 0, 0.2296], ["F", "4b", 0.1323, 0.2992, 0.2266], ["F", "4b", 0.3838, 0.1729, 0.7887]], "relaxed_in": "r²SCAN", "before_relaxation": {"source": "a guess, made by putting other elements into another crystal's structure, and relaxing or resizing it with learned potentials", "space_group": "Cm", "cell": {"a": 9.349, "b": 8.927, "c": 7.622, "beta": 124.75}, "sites": [["Cs", "2a", 0, 0, 0], ["Cs", "4b", 0.0023, 0.2621, 0.4994], ["Eu", "2a", 0.5446, 0, 0.0308], ["F", "2a", 0.3784, 0, 0.1515], ["F", "2a", 0.6315, 0, 0.8131], ["F", "2a", 0.8403, 0, 0.2352], ["F", "4b", 0.1319, 0.2943, 0.2311], ["F", "4b", 0.3809, 0.1755, 0.7984]]}}, "values": {"formation_energy_eV_per_atom": -3.082, "energy_above_hull_meV_per_atom": 5, "cohesive_energy_eV_per_atom": 4.03, "band_gap_eV": 0.26, "gap_is_direct": true, "least_direct_gap_eV": 0.26, "density_g_per_cm3": 4.3, "volume_Å3_per_atom": 23.98, "magnetic_order": "ferromagnetic", "kind_of_order_is_decided_in_this_method": false, "net_moment_μB_per_formula_unit": 5.0, "dimensions_of_bonding": 3, "is_polar": true, "nearest_neighbours_Å": {"Eu–F": 2.18, "Cs–F": 2.89}, "neighbours": {"Cs1": "7 F at 2.91 to 3.20 Å", "Cs2": "7 F at 2.89 to 3.13 Å", "Eu": "7 F at 2.18 to 2.28 Å", "F1, F2, F3, F4 and F5": "1 Eu at 2.18 to 2.28 Å and 3 Cs at 2.89 to 3.20 Å"}, "lowest_mixture_of_other_formulas": [{"formula": "Cs3EuF6", "space_group": "P2_1/c", "share_of_atoms": 0.455, "formation_energy_eV_per_atom": -3.356, "structure_is_by_analogy": true}, {"formula": "Cs2EuF6", "space_group": "P-3m1", "share_of_atoms": 0.409, "formation_energy_eV_per_atom": -3.133, "structure_is_from": "Alexandria"}, {"formula": "CsF2", "space_group": "I4/mmm", "share_of_atoms": 0.136, "formation_energy_eV_per_atom": -2.049, "structure_is_from": "Alexandria"}], "energy_above_that_mixture_meV_per_atom": 5}, "notes_on_the_results": {"notes": ["The lowest orders that were compared lie within 1 meV per magnetic atom of each other, so in this method the crystal would order only below about 10 K, if at all, unless other pairs of spins couple more strongly.", "The relaxed crystal is itself among the listed phases, one built by analogy with a form of Na₃CeF₇.", "Its Eu has a moment of about 6 μB, which marks it as trivalent, or nearly so. The real trivalent ion has no moment in its ground state, since its orbital moment, which is left out here, cancels its spin. r²SCAN also puts its one empty majority-spin 4f level at or just above the Fermi level, which closes any real gap or makes it far too narrow.", "The magnetic order is undecided, since the lowest states are too close to rank with confidence.", "The band gap is direct, at a point near k = (0, 0.47, 0). Both edges of the gap belong to the majority spin. The valence bands are as high at Γ, to within 0.01 eV. Here k is in the reciprocal axes of the conventional cell."]}, "run_times": {"relaxation_and_ground_state": ["The learned potential PET-OMat, first guess at the structure, which DFT may not use (11 atoms): 9 s on 4 vCPUs (Intel Xeon).", "r²SCAN single point, 6 runs (11 atoms, spin-polarised): from 15 s (32 k-points) to 28 s (45 k-points, light settings) on 4 vCPUs, summing to 1.8 min.", "r²SCAN single point, 9 runs (spin-polarised): from 12 s (22 atoms, 24 k-points, light settings) to 40 s (11 atoms, 192 k-points) on 16 vCPUs, summing to 3.3 min.", "r²SCAN relaxation (11 atoms, 75 k-points, spin-polarised, 5 steps): 23 s on 16 vCPUs (Intel Xeon).", "r²SCAN single point with band energies, 2 runs (11 atoms, 144 k-points, spin-polarised): 27 s (bands at 30 k-points) and 62 s (bands at 146 k-points) on 16 vCPUs (Intel Xeon).", "Together these used 90 vCPU-minutes."]}}